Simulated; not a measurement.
{"step": "Ti(CH3)2Cp2* → Ti(CH2)(CH3)Cp2* + H*", "abbreviations": {"Cp": "cyclopentadienyl, C5H5"}, "face": "Ti₅Si₃(0001)", "about": "Part of a network of reactions for the thermal atomic layer deposition of Ti5Si3 on itself. The slab was cut from the crystal at rev-vdW-DF2's lattice (a = 7.444, c = 5.105 Å), and is 7.7 Å thick, with its lowest 53% of atoms held and Si and Ti outermost. In rev-vdW-DF2 it had the lowest surface energy of 13 endings of 3 low-index faces that aren't polar, each in its smallest cell, at chemical potentials midway between those of the film's equilibria with its two neighbouring solids. It's a magnet in rev-vdW-DF2, with up to 0.3 μB on an atom, and the learned potentials that proposed its structures take no spin. In rev-vdW-DF2's tests of this slab with Cl, CO and an adatom, a finer k-mesh than the energies' moved an energy of adsorption by up to 0.005 eV (0.2%), and more held layers by 0.08 eV (3.8%), where the percentages are of those energies' mean size. The moments lie in the slab's held underside, and the calculated crystal has none. They vary by a few μB a cell with the method and the k-mesh, at little cost in energy. r²SCAN+rVV10 would make the clean slab a stronger magnet, and 10 meV an atom lower than without spin, but that state isn't used.", "method": "Plane-wave PAW DFT in our DFT code. rev-vdW-DF2 made the structures and vibrations, from starts that learned potentials proposed, and r²SCAN+rVV10, optB88-vdW and RPBE are single points on those structures. optB88-vdW is close kin to rev-vdW-DF2, so their agreement shows little, and RPBE has no dispersion, so it binds large fragments too weakly. A star marks what is adsorbed. Each fragment is alone in its cell on a clean face, where a film that grows is crowded and rough. Energies are electronic, with no zero-point energy unless they say so. The slab is Ti54Si36, with its lowest 48 atoms held, in a cell of 1.44 nm² by 27.5 Å, with a dipole correction. Its k-mesh is 2×2 shifted for structures and 2×2 shifted for energies, which are extrapolated from a Gaussian smearing of 0.2 eV. Each energy had a search for lower electronic states. rev-vdW-DF2's also tested for a magnet, and the other methods have spin only where it found one. Wavenumbers are with the slab held still, so by the reduced mass the stretch of a bond to one of its atoms is too low, by up to about half where that atom is much the lighter. Reactants and products are each at their lowest found, and apart, from runs that aren't among those timed here. For a metal complex that any cycle doses, a whole silane, H2, O2, O3 and N2O, that is only among the forms in which it lands from the gas. Free molecules and solids were relaxed in rev-vdW-DF2 too, in cells and meshes of their own, and each method has one cutoff for them and the slab. Atoms count as bonded within 1.22 times the sum of their covalent radii plus 0.1 Å, and hollows of different stacking aren't told apart.", "search": "The learned potential PET-MAD began 18 scans and 40 guesses with the bonds half made, and refined the lowest, which it also tried at 24 other places. Another learned potential climbed from 32 copies of the lowest tops. DFT tried 3 of the lowest paths, and a lower one may exist. Moves between sites and conformers are taken to be faster than the step. One calculator jumped between all these structures, which is the likely cause of any warning on its trajectory's energy.", "known_errors": ["Against 15 barriers of small molecules on Ru, Rh, Ir and NiAl, derived from measurements (three are those of functionals that match molecular beams, one of them RPBE), the mean absolute error was 0.41 eV (46% of the mean size) in rev-vdW-DF2, 0.50 (55%) in r²SCAN+rVV10, 0.35 (39%) in optB88-vdW and 0.16 (18%) in RPBE. On average rev-vdW-DF2 put the 7 from the gas 0.56 eV (77%) too low, the 5 splittings on the surface 0.29 eV (31%) too low and the 3 recombinations 0.28 eV (22%) too high. In rev-vdW-DF2, 29 differences between them of over 0.2 eV (0.87 on average) were 58% off, and 86% had the right sign. So rev-vdW-DF2 missed our pass mark (0.2 eV and 25%, with differences under 50% off and 85% right in sign). RPBE met it. Trends between faces are barely tested. No measured case had a halogen, a precursor or a large ligand, or was on Mo or a silicide.", "In all 26 whole reactions that were checked against tabulated enthalpies (of metal halides, carbonyls and RuO₄), all four methods put the way from the gaseous precursor to the film too far uphill, by a mean 1.6 to 1.9 eV a molecule (47% to 57% of the mean size). Their spread doesn't show this error, and how it's shared among the steps is unknown.", "A random 162 steps were searched again on PET-MAD alone, about three times as hard and from another seed. In rev-vdW-DF2 its top was over 0.1 eV lower (about 14% of a typical barrier) in 24, and that much higher in 11. Only 10 of the lower ones were converged saddles that lead to the products, and those were at most 0.5 eV lower.", "As a test of the program alone, VASP made r²SCAN+rVV10 single points on the same structures for 1099 steps of smaller fragments without spin. Its barriers differed from our DFT code's by a mean 0.004 eV (0.6% of their mean size), and by at most 0.03."], "outcome": "On the lowest proposed path DFT couldn't converge this step's saddle, so the barrier is only an estimate, which may be too high or too low. The top is no stationary point: DFT relaxed it with its reacting coordinates held where PET-MAD's path was highest, and with springs on any other bond within the adsorbate that was about to part. ", "reaction_energy_eV": {"rev-vdW-DF2": -1.99, "r²SCAN+rVV10": -1.88, "optB88-vdW": -1.64, "RPBE": -0.64, "range": "1.35 eV, 88% of their mean size (0.35 eV without RPBE)", "signs": "agree"}, "in_rev-vdW-DF2": {"apart": {"Ti(CH3)2Cp2*": "C to 1 Ti (×2); C to 3 Ti; H to 1 Ti", "Ti(CH2)(CH3)Cp2*": "Ti to 3 Si and 4 Ti; C to 1 Si and 1 Ti (×2); H to 1 Ti; C to 1 Ti (×6); C to 2 Ti (×2); C to 3 Ti", "H*": "H to 3 Ti"}, "at_the_top": {"bonds_to_the_slab_Å": {"Ti1–Ti(s)": [3.18], "C6–Ti(s)": [2.16], "H9–Ti(s)": [1.82, 2.0, 2.03], "C10–Ti(s)": [2.42], "C12–Ti(s)": [2.45], "C14–Ti(s)": [2.39], "C16–Ti(s)": [2.25, 2.46], "H17–Ti(s)": [2.12], "C18–Ti(s)": [2.3, 2.66]}, "own_bonds_Å": {"Ti1–C2": 2.12, "Ti1–C6": 2.19, "C10–C12": 1.41, "Ti1–C14": 2.55, "C12–C14": 1.43, "Ti1–H15": 2.06, "C14–C16": 1.47, "C10–C18": 1.44, "C16–C18": 1.45, "Ti1–C20": 2.37, "Ti1–C22": 2.37, "C20–C22": 1.42, "Ti1–C24": 2.38, "C22–C24": 1.42, "Ti1–C26": 2.39, "C24–C26": 1.42, "Ti1–C28": 2.38, "C20–C28": 1.42, "C26–C28": 1.41}, "bader_charge_e": -1.38, "bader_charges_e": {"Ti1": 1.63, "C2": -0.41, "C6": -0.72, "C10": -0.12, "C12": -0.11, "C14": -0.26, "C16": -0.32, "C18": -0.26, "C20": -0.14, "C22": -0.11, "C24": -0.13, "C26": -0.12, "C28": -0.16}, "work_function_eV": {"clean": 4.54, "with_it": 3.85}, "d_band_centre_of_the_bonded_atoms_when_clean_eV": 0.95, "moment_of_the_cell_μB": {"clean": 1.9, "with_it": 0.63}, "largest_move_of_a_slab_atom_Å": 0.41, "wavenumbers_cm-1": "615i 16i 45 74 88 100 104 124 130 152 170 187 217 233 243 274 294 297 302 338 352 407 456 506 516 568 571 587 591 599 729 770 773 788 796 804 807 827 829 833 847 864 878 887 897 904 924 996 1010 1016 1023 1047 1055 1058 1063 1091 1098 1130 1150 1251 1253 1280 1296 1352 1356 1361 1368 1373 1386 1395 1429 1431 2655 2760 2858 2884 2907 2910 2979 3016 3102 3119 3129 3135 3144 3144 3161"}}, "notes": ["Ti(CH3)2Cp2* is taken as it lands from the gas, with no full bond from its Ti to the slab. A form with one may be much lower, and may be the one in which it lands on another face.", "Another path has a saddle in rev-vdW-DF2, at +0.83 eV from this top."], "doubts": ["Some of these results are doubtful; see the notes after them."], "notes_on_the_results": {"doubts": ["Ti(CH3)2Cp2* has no spin in r²SCAN+rVV10, which would make the slab a stronger magnet. Its energy includes rev-vdW-DF2's change with spin less the clean slab's, of -0.02 eV.", "Ti(CH3)2Cp2* had the program's warning on its electronic state: unconfirmed state.", "Ti(CH2)(CH3)Cp2* has no spin in r²SCAN+rVV10, which would make the slab a stronger magnet. Its energy includes rev-vdW-DF2's change with spin less the clean slab's, of -0.01 eV.", "Ti(CH2)(CH3)Cp2* had the program's warning on its electronic state: unconfirmed state.", "Ti(CH2)(CH3)Cp2* is 0.59 eV higher in rev-vdW-DF2 in the lowest pose found with no bond past the usual limit.", "Ti(CH2)(CH3)Cp2* has a ring that lies on the slab, and holds its Ti by only one carbon, so it's well on the way to splitting.", "H* has no spin in r²SCAN+rVV10, which would make the slab a stronger magnet. Its energy includes rev-vdW-DF2's change with spin less the clean slab's, of -0.03 eV.", "H* had the program's warning on its electronic state: changed order, unconfirmed state.", "The top has no spin in r²SCAN+rVV10, which would make the slab a stronger magnet. Its energy includes rev-vdW-DF2's change with spin less the clean slab's, of -0.01 eV.", "The top had the program's warning on its electronic state: unconfirmed state."]}, "run_times": ["a search for a fragment's poses with the learned potential PET-MAD (119 atoms): 1,800 s on 16 vCPUs (Intel Xeon).", "a search for a step's saddles with the learned potential PET-MAD (119 atoms): 3,250 s on 16 vCPUs (AMD EPYC).", "rev-vdW-DF2 search for a saddle and its ends in our DFT code, with the learned potential PET-MAD choosing the steps, 2 runs (119 atoms): 5,858 to 18,448 s each on 16 vCPUs (AMD EPYC, Intel Xeon).", "rev-vdW-DF2 relaxation of a slab in our DFT code (90 atoms): 550 s on 16 vCPUs (Intel Xeon).", "rev-vdW-DF2 single point on a slab in our DFT code, with a search for lower electronic states, 5 runs (90 to 119 atoms): 35 to 3,586 s each on 16 vCPUs (AMD EPYC, Intel Xeon).", "r²SCAN+rVV10 single point on a slab in our DFT code, with a search for lower electronic states, 2 runs (90 to 119 atoms): 142 to 179 s each on 16 vCPUs (AMD EPYC).", "optB88-vdW single point on a slab in our DFT code, with a search for lower electronic states, 2 runs (90 to 119 atoms): 834 to 1,413 s each on 16 vCPUs (AMD EPYC, Intel Xeon).", "RPBE single point on a slab in our DFT code, with a search for lower electronic states, 2 runs (90 to 119 atoms): 937 to 1,196 s each on 16 vCPUs (AMD EPYC).", "searches for saddles and their ends with a learned potential, and not DFT (119 atoms): 49 s on one shared H100.", "rev-vdW-DF2 force constants of an adsorbate by finite differences in our DFT code, 5 runs (119 atoms): 1,873 to 4,941 s each on 16 vCPUs (AMD EPYC, Intel Xeon)."]}